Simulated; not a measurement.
{"formula": "MnPd9Ag2", "space_group": "P4/mmm", "property": "magnetic ground state among collinear orders", "method": {"name": "r²SCAN", "program": "dft", "known_error": "On metals of V to Ni other than oxides and halides in our tests, it told rightly whether a magnet has a net moment or is an antiferromagnet in 82 of 96, made strong magnets' net moments 14% too large on average, and gave moments to 13 of 22 that have no magnetic order. Its competing phases and elements may have used any of our builds. Put on one zero, their energies agreed within 0.13 meV per atom in nine of ten, but about one magnetic run in fifty ended in another state."}, "notes": ["The moments are spins alone, and a site's is that within a sphere whose radius is about 0.4 of its atom's shortest bond.", "A label such as Pd1 counts that element's sites, in the structure's order.", "Moments that are too large can reverse the polarisation's sign, as they do in iron.", "In our tests r²SCAN made most magnetic metals' net moments too large, a few by over half. A weak moment can be several times too large, and even a large one may not be real."], "caution": "Some of these results are doubtful; see the notes after them.", "structure": {"cell": {"a": 3.936, "c": 11.813}, "sites": [["Mn", "1a", 0, 0, 0], ["Pd", "1c", 0.5, 0.5, 0], ["Pd", "2e", 0, 0.5, 0.5], ["Pd", "2h", 0.5, 0.5, 0.3304], ["Pd", "4i", 0, 0.5, 0.1617], ["Ag", "2g", 0, 0, 0.3317]], "relaxed_in": "r²SCAN", "starting_structure": "a calculated one from the Alexandria database"}, "values": {"magnetic_order": "ferromagnetic", "kind_of_order_is_decided_in_this_method": true, "net_moment_μB_per_formula_unit": 6.26, "magnetisation_T": 0.4, "site_moments_μB": {"Mn": 4.18, "Pd1": 0.29, "Pd2": 0.17, "Pd3": 0.19, "Pd4": 0.26}, "spin_polarisation_at_fermi_level_percent": -28, "list_of_orders": [{"order": "parallel spins", "energy_meV_per_magnetic_atom": 0}, {"order": "spins opposed in none of the Mn–Mn pairs at 3.94 Å and half at 11.81 Å", "energy_meV_per_magnetic_atom": 11.0}, {"order": "spins opposed in none of the Mn–Mn pairs at 3.94 Å and all at 11.81 Å", "energy_meV_per_magnetic_atom": 26}, {"order": "spins opposed in all of the Mn–Mn pairs at 3.94 Å and all at 11.81 Å", "energy_meV_per_magnetic_atom": 52}]}, "ground_state": {"method": "r²SCAN", "program": "dft", "energy_above_hull_meV_per_atom": 12}, "notes_on_the_results": {"notes": ["By their coarse meshes of k-points, the list's energies can be several meV off.", "The polarisation is averaged over about 0.1 eV, and is negative since it favours the minority spin.", "This is the lowest state found from eight collinear starts. The list's distances and energies, per Mn, are from rougher runs with fewer k-points, on the structure relaxed from parallel spins. With the full k-points, and relaxed only where that promised a gain, the best other state of short period (spins opposed in none of the pairs at 3.94 Å and all at 11.81 Å) lies 23 meV per Mn higher. An order that turns over less often, as with two layers up and two down, or unevenly, as with one spin in four, lies closer to parallel spins, at +11.4 meV per Mn with the full k-points, but isn't counted as the best other state. The list leaves out further states, from +55 up."]}}